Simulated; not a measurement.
{"formula": "BaNdGaO4", "space_group": "P2_12_12_1", "property": "piezoelectric response", "method": {"name": "r²SCAN, from the Berry phases and stresses of strained cells, the Born charges and the vibrations at Γ, at 0 K", "program": "our DFT code", "known_error": "In our tests of r²SCAN on three crystals like wurtzite, d₃₃ was 2 to 20% from the measured one, and a soft crystal's coefficients, or those whose electrons' and atoms' parts largely cancel, can be much further off; none of those tests used our PAW files with 4f in the core."}, "notes": ["The coefficients are the independent ones of one domain, in Voigt's notation, with x along a and y in the plane of a and b. e is for a held strain, and d for a free crystal. Both change sign in the inverted crystal.", "The remaining notes are on the crystal's structure and ground state.", "Nd is calculated as trivalent, with its 4f electrons held in the core, so their moment and levels are left out. Its PAW file is pslibrary's, regenerated with an added f projector that was set by agreement with VASP.", "The gap in r²SCAN is usually too narrow, but the 4f levels that are left out, above all Pr's and Tb's, can really lie inside a wide gap, and make the real one narrower still."], "values": {"largest_longitudinal_e_C_per_m2": 0.04, "largest_longitudinal_d_pC_per_N": 0.6, "largest_shear_d_pC_per_N": 3.1, "size_of_hydrostatic_d_pC_per_N": 0.0, "largest_longitudinal_g_mV_m_per_N": 3.5, "largest_thickness_coupling_k2_percent": 0.0, "largest_shear_thickness_coupling_k2_percent": 0.0, "largest_clamped_film_e31f_C_per_m2": 0.11, "largest_harvesting_figure_GPa": 0.08, "e_C_per_m2": {"e14": 0.01, "e25": -0.02, "e36": 0.11}, "d_pC_per_N": {"d14": 0.2, "d25": -0.3, "d36": 3.1}, "elastic_constants_GPa": {"C11": 218, "C12": 47.3, "C13": 77.6, "C22": 158, "C23": 85.9, "C33": 220, "C44": 57.1, "C55": 67.9, "C66": 34.3}}, "structure": {"cell": {"a": 5.861, "b": 7.113, "c": 9.942}, "sites": [["Ba", "4a", 0.0058, 0.0797, 0.4211], ["Nd", "4a", 0.0136, 0.2476, 0.7996], ["Ga", "4a", 0.0134, 0.5347, 0.4172], ["O", "4a", 0.0009, 0.9017, 0.9227], ["O", "4a", 0.1648, 0.7504, 0.4707], ["O", "4a", 0.2436, 0.4469, 0.3036], ["O", "4a", 0.2445, 0.9859, 0.183]], "relaxed_in": "r²SCAN", "starting_structure": "a measured one from the Crystallography Open Database"}, "ground_state": {"method": "r²SCAN", "program": "our DFT code", "energy_above_hull_meV_per_atom": 0, "magnetic_order_without_4f_moments": "none"}, "notes_on_the_results": {"notes": ["The longitudinal e is largest in size along (x, y, z) = (0.58, 0.58, 0.58), at +0.04 C/m². Of that, +0.01 comes from the electrons with the atoms held, and +0.03 from the atoms' shifts.", "A plate's most nearly longitudinal thickness vibration has a coupling k² of under 0.1%, however the plate is cut. A shear thickness vibration's k² is under 0.1% in any cut.", "In a film that its substrate holds in the plane, the transverse coefficient e₃₁,f, which is the charge on its faces for a stretch in the plane, is up to 0.11 C/m² in size, with the film's normal along c. With that normal, e₃₁,f is −0.11 C/m² for a stretch along (x, y, z) = (0.71, −0.71, 0.00), against +0.11 for one across that. Of the −0.11, −0.03 comes from the electrons with the atoms held, and −0.08 from the atoms' shifts, to which the vibration at 201 cm⁻¹ (52% O, 31% Nd and 12% Ga, by kinetic energy) gives −0.16. The harvesting figure e₃₁,f²/ε is up to 0.08 GPa, with the normal along c, where the film's relative permittivity is 17.2.", "In size, the largest longitudinal d is 0.6 pC/N, along (x, y, z) = (0.58, 0.58, 0.58). The largest voltage coefficient g of a plate with electrodes on its faces, which is d over the free crystal's permittivity, both along its normal, is 3.5 mV m/N, along (x, y, z) = (0.57, 0.57, 0.59). The largest shear coefficient of any cut is 3.1 pC/N in size, with the field along c, and the shear in the plane normal to the field. The crystal isn't polar, so an equal pressure on all sides gives no polarisation."]}, "run_times": {"this_property": ["Our DFT code, r²SCAN DFPT Γ-point phonons, permittivity and Born charges with their ground state (28 atoms, 24 k-points, 96-point k-mesh for the field's response in a reduced basis): 17 min on 16 vCPUs (AMD EPYC).", "Our DFT code, r²SCAN single point with Berry-phase polarisation (28 atoms, 60 k-points): 2.0 min on 4 vCPUs (Intel Xeon).", "Our DFT code, r²SCAN single point with Berry-phase polarisation, 6 runs (28 atoms, 60 k-points): 17 to 41 s each on 16 vCPUs, summing to 3.1 min.", "Together these used 5.5 vCPU-hours."]}}